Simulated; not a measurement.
{"formula": "Sc4FeZn", "space_group": "C2/c", "property": "plasma frequency and Fermi velocity", "method": {"name": "r²SCAN", "program": "The DFT code and BoltzTraP2 26.3.1", "known_error": "In our tests on 28 metals, its plasma frequencies missed the measured ones by 13% in the median and were mostly too high, most of all in the magnets Fe and FeSn, at 1.7 and 2.6 times the measured."}, "notes": ["BoltzTraP2 interpolated the bands from 6672 irreducible k-points. The sums over the Fermi surface are at 300 K, without spin–orbit coupling. The plasma frequency is Drude's, unscreened. All electrons are taken to have one mean free path λ, which isn't calculated. Correlations that make electrons heavier are left out.", "These are the figures of the magnetic order that is given, and can change much with that order.", "The remaining notes are on the crystal's structure and ground state.", "r²SCAN puts the magnetic metals Cr, Fe and Co too low in energy beside many of their compounds, so one that has been made can seem unstable, most of all where that element is among its competing phases.", "r²SCAN can give a metal moments that are too large, or that the real one lacks, and can choose the wrong order."], "structure": {"cell": {"a": 7.939, "b": 11.758, "c": 5.532, "beta": 107.2}, "sites": [["Sc", "8f", 0.1039, 0.1752, 0.0463], ["Sc", "8f", 0.2128, 0.4207, 0.39], ["Fe", "4e", 0, 0.0015, 0.25], ["Zn", "4e", 0, 0.6266, 0.25]], "relaxed_in": "r²SCAN", "starting_structure": "a calculated one from the Alexandria database"}, "values": {"plasma_frequency_eV": 1.49, "rms_fermi_velocity_1e5_m_per_s": 1.61, "resistivity_times_mean_free_path_1e-16_ohm_m2": 38.2, "lowest_plasma_frequency_eV": 0.91, "highest_plasma_frequency_eV": 1.86, "resistivity_times_mean_free_path_along_best_axis_1e-16_ohm_m2": 26.0, "resistivity_times_mean_free_path_along_worst_axis_1e-16_ohm_m2": 83.6}, "ground_state": {"method": "r²SCAN", "program": "dft", "energy_above_hull_meV_per_atom": 96, "magnetic_order": "antiferromagnetic"}, "notes_on_the_results": {"notes": ["The plasma frequency is 1.86 eV at 8° from c, 1.53 at 8° from the normal to the bc plane and 0.91 along b, with a root mean square of 1.49. On their own k-mesh, these sums have 0.68 states per eV and atom at the Fermi level.", "The resistivity times λ is 26.0 × 10⁻¹⁶ Ω m² at 7° from c, 35.6 at 7° from the normal to the bc plane and 83.6 along b, with a harmonic mean of 38.2."]}, "run_times": {"this_property": ["r²SCAN single point with band energies, 33 runs (24 atoms, 216 k-points, spin-polarised): from 91 s (bands at 54 k-points) to 4.2 min (bands at 320 k-points) on 16 vCPUs (AMD EPYC), summing to 1.7 h.", "BoltzTraP2, band interpolation and Boltzmann transport, 5 runs (24 atoms, 30 bands): from 4 s (140 irreducible k-points) to 39 s (2,382 irreducible k-points) on 4 vCPUs (AMD EPYC), summing to 61 s.", "BoltzTraP2, band interpolation and Boltzmann transport (24 atoms, 30 bands, 6,672 irreducible k-points): 2.1 min on 32 vCPUs (AMD EPYC).", "Together these used 28 vCPU-hours."]}}